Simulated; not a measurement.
{"formula": "VCoB3", "space_group": "Cmcm", "property": "Raman spectrum", "method": {"name": "harmonic modes at Γ, from force constants by perturbation theory in r²SCAN", "program": "The DFT code, with our own scripts for the modes and their symmetries", "known_error": "In our tests on 8 metals, half of 23 measured Raman lines were met within 2.1%, but three were 13 to 15% off."}, "notes": ["Only a few kinds of bond are examined in naming a mode's motion, so it may also stretch others.", "The lines' areas aren't calculated.", "The k-points can move a metal's low modes far: in our tests a denser mesh raised one by half in one metal, and made a large imaginary one real in another."], "caution": "Some of these results are doubtful; see the notes after them.", "structure": {"cell": {"a": 2.989, "b": 17.376, "c": 2.965}, "sites": [["V", "4c", 0, 0.0747, 0.25], ["Co", "4c", 0, 0.7959, 0.25], ["B", "4c", 0, 0.3751, 0.25], ["B", "4c", 0, 0.4749, 0.25], ["B", "4c", 0, 0.6797, 0.25]], "relaxed_in": "r²SCAN", "starting_structure": "a calculated one from the Materials Project"}, "values": {"lines_allowed_by_symmetry": 15, "strongest_line_cm-1": null, "strongest_line_percent_of_area": null, "strongest_line_efficiency_1e-9_per_cm_per_sr": null, "total_efficiency_1e-9_per_cm_per_sr": null, "lines": [{"frequency_cm-1": 191, "symmetry": "B1g", "kinetic_energy_and_motion": "Co 47%, V 38%"}, {"frequency_cm-1": 209, "symmetry": "B3g", "kinetic_energy_and_motion": "V 43%, Co 43%"}, {"frequency_cm-1": 256, "symmetry": "B1g", "kinetic_energy_and_motion": "V 55%, Co 44%"}, {"frequency_cm-1": 284, "symmetry": "B3g", "kinetic_energy_and_motion": "Co 55%, V 42%"}, {"frequency_cm-1": 286, "symmetry": "Ag", "kinetic_energy_and_motion": "V 78%, Co 20%"}, {"frequency_cm-1": 332, "symmetry": "Ag", "kinetic_energy_and_motion": "Co 78%, V 21%"}, {"frequency_cm-1": 453, "symmetry": "B1g", "kinetic_energy_and_motion": "B 95%"}, {"frequency_cm-1": 463, "symmetry": "B3g", "kinetic_energy_and_motion": "B 84%"}, {"frequency_cm-1": 550, "symmetry": "B1g", "kinetic_energy_and_motion": "B 97%"}, {"frequency_cm-1": 609, "symmetry": "Ag", "kinetic_energy_and_motion": "B 99%"}, {"frequency_cm-1": 614, "symmetry": "B1g", "kinetic_energy_and_motion": "B 92%"}, {"frequency_cm-1": 745, "symmetry": "Ag", "kinetic_energy_and_motion": "B 99%; stretches B–B"}, {"frequency_cm-1": 842, "symmetry": "B3g", "kinetic_energy_and_motion": "B 100%; stretches B–B"}, {"frequency_cm-1": 923, "symmetry": "Ag", "kinetic_energy_and_motion": "B 100%; stretches B–B"}, {"frequency_cm-1": 941, "symmetry": "B3g", "kinetic_energy_and_motion": "B 99%; stretches B–B"}], "optical_modes_by_where_symmetry_allows_them": {"Raman": "5Ag + 5B1g + 5B3g", "infrared": "4B1u + 4B2u + 4B3u"}}, "ground_state": {"method": "r²SCAN", "program": "dft", "energy_above_hull_meV_per_atom": 0, "magnetic_order": "none"}, "notes_on_the_results": {"notes": ["In r²SCAN the crystal has no gap, so any laser would be in resonance.", "A separate calculation of its harmonic spectrum, by frozen waves, found no imaginary mode at its own wavevectors."]}, "run_times": {"this_property": ["r²SCAN DFPT Γ-point phonons with their ground state (10 atoms, 1,152 k-points): 14 min on 16 vCPUs (AMD EPYC)."]}}